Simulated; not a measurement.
{"formula": "CsMgAuS2", "space_group": "Cmme", "property": "relaxed structure and formation energy", "method": {"name": "r²SCAN+rVV10", "program": "dft"}, "notes": ["A learned potential took the relaxation's first steps, and DFT finished it. No distortion of lower symmetry was looked for, except any that an order of spins or orbitals brings, so the crystal may be unstable against one.", "The values with spin–orbit coupling rest on a further run, with no atom moved. All the others leave it out.", "The hull is built from a list of measured and predicted phases of these elements, in the same method. Most of those were relaxed by a learned potential and then loosely by DFT, which in a few left the potential's cell as it was.", "In our tests the cohesive energies of 22 transition metals missed by 0.4 eV per atom on average, and a compound carries its elements' errors in proportion.", "The formation energy is relative to bcc Cs, hcp Mg, fcc Au and orthorhombic S₈.", "Our list of phases has no other structure of this formula, so none was compared.", "The gap in r²SCAN+rVV10 is typically 20 to 30% too narrow, by our tests.", "With spin–orbit coupling a gap in r²SCAN+rVV10 is usually too narrow, so it needn't be nearer the real one than the gap without."], "structure": {"cell": {"a": 6.327, "b": 14.029, "c": 5.972}, "sites": [["Cs", "4g", 0, 0.25, 0.2798], ["Mg", "4a", 0.25, 0, 0], ["Au", "4d", 0, 0, 0.5], ["S", "8m", 0, 0.1058, 0.8004]], "relaxed_in": "r²SCAN+rVV10", "before_relaxation": {"source": "a calculated one, made by putting other elements into a structure from the Materials Project or the Crystallography Open Database and relaxing it with the learned potential PET-OMat", "space_group": "Cmme", "cell": {"a": 6.523, "b": 14.3, "c": 6.074}, "sites": [["Cs", "4g", 0, 0.25, 0.2729], ["Mg", "4a", 0.25, 0, 0], ["Au", "4d", 0, 0, 0.5], ["S", "8m", 0, 0.1022, 0.8006]]}}, "values": {"formation_energy_eV_per_atom": -1.219, "energy_above_hull_meV_per_atom": 0, "cohesive_energy_eV_per_atom": 3.73, "band_gap_eV": 2.37, "gap_is_direct": true, "least_direct_gap_eV": 2.37, "density_g_per_cm3": 5.24, "volume_Å3_per_atom": 26.51, "magnetic_order": "none", "formation_energy_with_spin_orbit_eV_per_atom": -1.212, "band_gap_with_spin_orbit_eV": 2.17, "least_direct_gap_with_spin_orbit_eV": 2.17, "dimensions_of_bonding": 3, "is_polar": false, "nearest_neighbours_Å": {"Au–S": 2.33, "Mg–S": 2.47, "Cs–S": 3.51}, "neighbours": {"Cs": "8 S (2 at 3.51, 2 at 3.71 and 4 at 3.79 Å) and 2 Au at 3.75 Å [CsS₈ cube]", "Mg": "4 S at 2.47 Å [MgS₄ tetrahedron, angles 101 to 122°]", "Au": "2 S at 2.33 Å (180° apart)", "S": "1 Au at 2.33 Å, 2 Mg at 2.47 Å and 4 Cs (1 at 3.51, 1 at 3.71 and 2 at 3.79 Å)"}, "shortest_distances_of_other_pairs_Å": {"Mg–Mg": 3.16, "Au–Au": 3.16, "Mg–Au": 3.38}, "lowest_mixture_of_other_formulas": [{"formula": "CsAuS", "space_group": "Cmcm", "share_of_atoms": 0.6, "formation_energy_eV_per_atom": -0.89, "structure_is_from": "the Materials Project"}, {"formula": "MgS", "space_group": "Fm-3m", "share_of_atoms": 0.4, "formation_energy_eV_per_atom": -1.699, "structure_is_from": "the Materials Project"}], "energy_above_that_mixture_meV_per_atom": -5}, "notes_on_the_results": {"notes": ["Through its 4 S, Mg shares edges with 2 Mg. That count leaves out Cs and Au.", "The relaxed crystal is itself among the listed phases, one from Alexandria.", "No moments survive from a start with parallel spins.", "The band gap is direct, at the zone-boundary point k = (0, 1, 0). Here k is in the reciprocal axes of the conventional cell."], "on_the_method": {"known_error": "On compounds with a large volume per atom in our tests, it missed measured formation enthalpies by 0.06 eV per atom and volumes by 1.7% on average. Its competing phases and elements may have used any of our builds. Put on one zero, their energies agreed within 0.13 meV per atom in nine of ten, but about one magnetic run in fifty ended in another state."}}, "run_times": {"relaxation_and_ground_state": ["The learned potential PET-MAD, first guess at the structure, which DFT may not use (10 atoms): 9 s on 4 vCPUs (Intel Xeon).", "r²SCAN+rVV10 single point, 3 runs (10 atoms): from 11 s (36 k-points) to 23 s (160 k-points) on 4 vCPUs (Intel Xeon), summing to 51 s.", "r²SCAN+rVV10 relaxation (10 atoms, 36 k-points, 5 steps): 18 s on 4 vCPUs (AMD EPYC).", "r²SCAN+rVV10 single point with band energies (10 atoms, 36 k-points, bands at 63 k-points): 8 s on 16 vCPUs (Intel Xeon).", "r²SCAN+rVV10 single point with band energies (10 atoms, 36 k-points, bands at 4 k-points): 10 s on 4 vCPUs (AMD EPYC).", "r²SCAN+rVV10+SOC single point with band energies, 2 runs (10 atoms, 36 k-points): 7 s (with a search for the band edges over many further k-points) and 8 s (bands at 9 k-points) on 16 vCPUs (AMD EPYC).", "Together these used 12 vCPU-minutes."]}}